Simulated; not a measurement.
{"formula": "CsGaO2", "space_group": "Pbca", "property": "electric field gradients and quadrupole couplings", "method": {"name": "r²SCAN", "program": "dft", "known_error": "In our tests on 74 crystals, 83 quadrupole couplings of various elements lay typically 10% from the measured ones, and within 25% four times in five, though small ones can be far off."}, "notes": ["The gradients are for atoms at rest. Vzz is the tensor's principal value of largest size. A coupling is the size of eQVzz/h, for the isotope's tabulated quadrupole moment Q (Stone, IAEA, INDC(NDS)-0833, 2021). A site's number counts its element's sites in the structure's order.", "The remaining notes are on the crystal's structure and ground state.", "The gap in r²SCAN is typically 20 to 30% too narrow, by our tests."], "caution": "Some of these results are doubtful; see the notes after them.", "structure": {"cell": {"a": 5.831, "b": 11.713, "c": 16.663}, "sites": [["Cs", "8c", 0.2102, 0.2436, 0.1871], ["Cs", "8c", 0.2489, 0.0074, 0.5627], ["Ga", "8c", 0.2235, 0.2437, 0.4373], ["Ga", "8c", 0.2466, 0.0041, 0.8121], ["O", "8c", 0.0386, 0.5119, 0.2292], ["O", "8c", 0.0593, 0.7242, 0.0146], ["O", "8c", 0.1979, 0.6069, 0.3889], ["O", "8c", 0.2066, 0.1455, 0.859]], "relaxed_in": "r²SCAN", "starting_structure": "a calculated one from the Materials Cloud three-dimensional crystals database, as copied in the data set Massive Atomic Diversity"}, "values": {"sites": {"Cs1": {"Vzz_1e21_V_per_m2": 2.65, "asymmetry": 0.82, "isotope": "133Cs", "quadrupole_coupling_size_MHz": 0.22, "highest_NQR_line_MHz": 0.044}, "Cs2": {"Vzz_1e21_V_per_m2": -4.37, "asymmetry": 0.69, "isotope": "133Cs", "quadrupole_coupling_size_MHz": 0.362, "highest_NQR_line_MHz": 0.074}, "Ga1": {"Vzz_1e21_V_per_m2": -0.66, "asymmetry": 0.92, "Vzz_axis": "at 19° to its shortest bond (to O)", "isotope": "69Ga", "quadrupole_coupling_size_MHz": 2.71, "highest_NQR_line_MHz": 1.53}, "Ga2": {"Vzz_1e21_V_per_m2": 0.43, "asymmetry": 0.49, "Vzz_axis": "at 45° to its shortest bond (to O)", "isotope": "69Ga", "quadrupole_coupling_size_MHz": 1.8, "highest_NQR_line_MHz": 0.934}, "O1": {"Vzz_1e21_V_per_m2": 9.61, "asymmetry": 0.11, "isotope": "17O", "quadrupole_coupling_size_MHz": 5.95, "highest_NQR_line_MHz": 1.78}, "O2": {"Vzz_1e21_V_per_m2": 9.82, "asymmetry": 0.1, "isotope": "17O", "quadrupole_coupling_size_MHz": 6.08, "highest_NQR_line_MHz": 1.82}, "O3": {"Vzz_1e21_V_per_m2": 9.64, "asymmetry": 0.15, "isotope": "17O", "quadrupole_coupling_size_MHz": 5.97, "highest_NQR_line_MHz": 1.78}, "O4": {"Vzz_1e21_V_per_m2": 9.9, "asymmetry": 0.11, "isotope": "17O", "quadrupole_coupling_size_MHz": 6.13, "highest_NQR_line_MHz": 1.83}}}, "ground_state": {"method": "r²SCAN", "program": "dft", "energy_above_hull_meV_per_atom": 12, "magnetic_order": "none"}, "notes_on_the_results": {"notes": ["By Löwdin's projections, Ga1's p orbital along the axis of Vzz holds 0.45 electrons, and the two across it 0.44 each on average; Ga2's p orbital along the axis of Vzz holds 0.44 electrons, and the two across it 0.44 each on average. These counts move charge from anions to cations, so they compare only between sites with like neighbours, and to about 0.03 electron. In our tests an imbalance of under 0.2 electron followed the gradient poorly.", "Where the asymmetry is near 1, Vzz's sign and axis say little.", "The remaining notes are on the crystal's structure and ground state.", "The crystal lies 12 meV per atom above another structure of this formula, one built by analogy with a form of CsCoO₂, in space group Cmce."]}, "run_times": {"this_property": ["r²SCAN single point with electric field gradients (64 atoms, 40 k-points): 49 s on 16 vCPUs (Intel Xeon).", "r²SCAN single point (64 atoms, 40 k-points): 1.7 min on 16 vCPUs (Intel Xeon).", "Together these used 40 vCPU-minutes."]}}